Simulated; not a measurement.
{"formula": "Li2VF6", "space_group": "P4_2/mnm", "property": "phonon spectrum", "method": {"name": "harmonic phonons by finite displacements in r²SCAN+U", "program": "The DFT code for the forces and phonopy 4.13 for the interpolation, with our own scripts for the force constants and sums", "known_error": "In our tests of r²SCAN on magnetic insulators, mostly with a U, the highest optical frequency at Γ, without any longitudinal shift, was typically 1% from the measured one and at worst 35% (17 crystals), and the entropy, which lacks the spins' part, up to 22% too low (4)."}, "notes": ["The force constants are from frozen waves at 8 distinct wavevectors, on a superlattice that is at least 12 Å across.", "The LO–TO splitting is from Born charges and ε∞ found by perturbation theory with PBEsol+U, on the crystal as relaxed in PBEsol+U, with a U of 2.4 eV on V, so the longitudinal modes and the highest frequency are less sure than the rest.", "The optical frequencies at Γ are without the shift of the longitudinal modes.", "The sums over the modes are given whether or not the crystal survives to each temperature, and leave out anharmonicity, thermal expansion and the spins' part.", "An instability between the calculated wavevectors could be missed, as could a weak one to a uniform strain.", "The Debye temperature is that of a Debye spectrum with the same mean frequency, and can lie far from the usual one, which rests on the sound waves.", "The dispersion's lines are in the reciprocal axes of the conventional cell, and run from Γ up to the wave that doubles the primitive cell. A point with * is interpolated, which is least sure for the lowest branches, and can make a real mode imaginary. At ζ = 0 the longitudinal modes have their shift for that direction.", "The remaining notes are on the crystal's structure and ground state.", "In our tests on five chlorides and bromides, the gap in r²SCAN with a U was up to 1.5 eV too narrow. We have tested no fluoride, whose gap may be several eV too narrow.", "r²SCAN+U can choose the wrong magnetic order, or give one to a crystal that really has none.", "A U can give moments to a compound with one d electron that really has none, as it does the metal SrVO₃, and VO₂, whose ions really pair."], "caution": "The crystal's structure or ground state is in some doubt; see the notes after the results.", "structure": {"cell": {"a": 4.566, "c": 8.921}, "sites": [["Li", "4e", 0, 0, 0.3321], ["V", "2a", 0, 0, 0], ["F", "4f", 0.2809, 0.2809, 0], ["F", "8j", 0.305, 0.305, 0.3453]], "relaxed_in": "r²SCAN+U (U = 1 eV on V)", "starting_structure": "a calculated one from the Materials Project"}, "values": {"has_imaginary_modes": false, "highest_frequency_cm-1": 709, "optical_frequencies_at_gamma_cm-1": [68, 98, 98, 118, 140, 145, 145, 176, 180, 180, 215, 215, 224, 233, 233, 238, 249, 249, 270, 270, 271, 273, 284, 284, 290, 303, 304, 304, 311, 328, 330, 350, 350, 358, 358, 365, 368, 379, 433, 490, 490, 504, 550, 557, 557, 558, 596, 596, 616, 623, 694], "highest_longitudinal_frequency_at_gamma_cm-1": 709, "frequencies_at_zone_boundary_cm-1": {"Z": [59, 59, 60, 60, 91, 91, 99, 99, 168, 168, 168, 168, 202, 202, 227, 227, 231, 231, 237, 237, 258, 258, 261, 261, 283, 283, 292, 292, 301, 301, 308, 308, 343, 343, 355, 355, 356, 356, 374, 374, 435, 435, 490, 490, 531, 531, 568, 568, 586, 586, 619, 619, 699, 699], "X": [97, 97, 109, 109, 130, 130, 130, 130, 146, 146, 169, 169, 201, 201, 212, 212, 242, 242, 244, 244, 263, 263, 271, 271, 275, 275, 279, 279, 290, 290, 298, 298, 323, 323, 334, 334, 367, 367, 406, 406, 423, 423, 484, 484, 495, 495, 566, 566, 614, 614, 623, 623, 693, 693], "R": [100, 100, 108, 108, 120, 120, 132, 132, 153, 153, 184, 184, 195, 195, 213, 213, 241, 241, 243, 243, 248, 248, 273, 273, 274, 274, 288, 288, 293, 293, 301, 301, 306, 306, 349, 349, 366, 366, 409, 409, 414, 414, 484, 484, 517, 517, 547, 547, 612, 612, 622, 622, 694, 694], "A": [107, 107, 118, 118, 129, 129, 134, 134, 154, 154, 161, 161, 163, 163, 186, 186, 215, 215, 225, 225, 236, 236, 249, 249, 292, 292, 301, 301, 312, 312, 325, 325, 340, 340, 357, 357, 369, 369, 375, 375, 407, 407, 496, 496, 535, 535, 590, 590, 604, 604, 617, 617, 619, 619], "M": [108, 108, 113, 113, 124, 124, 134, 134, 158, 158, 161, 161, 163, 163, 186, 186, 205, 205, 214, 214, 236, 236, 265, 265, 291, 291, 305, 305, 318, 318, 326, 326, 328, 328, 368, 368, 371, 371, 382, 382, 393, 393, 499, 499, 535, 535, 580, 580, 590, 590, 618, 618, 637, 637]}, "dispersion_cm-1": {"(ζ, 0, 0)": {"ζ = 0": [0, 0, 0, 68, 98, 98, 118, 140, 145, 145, 176, 180, 180, 215, 224, 226, 233, 238, 249, 249, 261, 270, 270, 271, 273, 284, 288, 290, 303, 304, 311, 316, 328, 330, 350, 350, 358, 365, 368, 379, 418, 433, 490, 490, 504, 550, 557, 558, 594, 596, 616, 623, 694, 709], "ζ = 1/4*": [59, 65, 82, 103, 112, 118, 120, 123, 145, 154, 165, 167, 199, 207, 222, 224, 237, 239, 245, 251, 254, 264, 267, 271, 274, 281, 285, 291, 292, 304, 310, 310, 317, 322, 333, 336, 362, 367, 391, 401, 422, 431, 492, 493, 494, 498, 563, 570, 581, 619, 622, 654, 668, 706], "ζ = 1/2": [97, 97, 109, 109, 130, 130, 130, 130, 146, 146, 169, 169, 201, 201, 212, 212, 242, 242, 244, 244, 263, 263, 271, 271, 275, 275, 279, 279, 290, 290, 298, 298, 323, 323, 334, 334, 367, 367, 406, 406, 423, 423, 484, 484, 495, 495, 566, 566, 614, 614, 623, 623, 693, 693]}, "(ζ, ζ, 0)": {"ζ = 0": [0, 0, 0, 68, 98, 98, 118, 140, 145, 145, 176, 180, 180, 215, 224, 226, 233, 238, 249, 249, 261, 270, 270, 271, 273, 284, 288, 290, 303, 304, 311, 316, 328, 330, 350, 350, 358, 365, 368, 379, 418, 433, 490, 490, 504, 550, 557, 558, 594, 596, 616, 623, 694, 709], "ζ = 1/4": [69, 80, 114, 116, 118, 120, 129, 130, 137, 147, 152, 181, 191, 202, 207, 210, 215, 228, 238, 249, 251, 263, 264, 265, 278, 279, 286, 292, 294, 309, 312, 315, 324, 329, 334, 359, 365, 366, 376, 398, 407, 431, 489, 494, 495, 510, 568, 575, 612, 615, 622, 628, 646, 700], "ζ = 1/2": [108, 108, 113, 113, 124, 124, 134, 134, 158, 158, 161, 161, 163, 163, 186, 186, 205, 205, 214, 214, 236, 236, 265, 265, 291, 291, 305, 305, 318, 318, 326, 326, 328, 328, 368, 368, 371, 371, 382, 382, 393, 393, 499, 499, 535, 535, 580, 580, 590, 590, 618, 618, 637, 637]}, "(0, 0, ζ)": {"ζ = 0": [0, 0, 0, 68, 98, 98, 118, 140, 145, 145, 176, 180, 180, 215, 215, 224, 233, 233, 238, 249, 249, 270, 270, 273, 278, 284, 284, 290, 303, 304, 304, 311, 330, 350, 350, 358, 358, 365, 368, 378, 433, 442, 490, 490, 504, 550, 557, 557, 596, 596, 616, 623, 694, 696], "ζ = 1/4*": [31, 31, 53, 75, 85, 85, 109, 130, 154, 154, 177, 177, 185, 217, 218, 218, 233, 233, 243, 246, 246, 264, 264, 273, 276, 288, 288, 288, 303, 303, 305, 310, 333, 352, 352, 358, 358, 358, 368, 378, 433, 439, 490, 490, 514, 545, 562, 562, 592, 592, 617, 621, 696, 697], "ζ = 1/2": [59, 59, 60, 60, 91, 91, 99, 99, 168, 168, 168, 168, 202, 202, 227, 227, 231, 231, 237, 237, 258, 258, 261, 261, 283, 283, 292, 292, 301, 301, 308, 308, 343, 343, 355, 355, 356, 356, 374, 374, 435, 435, 490, 490, 531, 531, 568, 568, 586, 586, 619, 619, 699, 699]}}, "density_of_states": {"bin_width_cm-1": 40, "percent_of_modes": [0, 1, 8, 9, 8, 8, 12, 13, 7, 7, 5, 0, 7, 1, 5, 6, 2, 2]}, "mean_frequency_cm-1": 320, "mean_frequency_by_element_cm-1": {"Li": 332, "V": 367, "F": 309}, "debye_temperature_of_the_mean_frequency_K": 614, "widest_gap_cm-1": 38, "branch_groups": [{"branches": 42, "range_cm-1": [0, 442], "kinetic_energy_percent": {"F": 65, "Li": 27}}, {"branches": 12, "range_cm-1": [480, 709], "kinetic_energy_percent": {"F": 72, "V": 21}}], "zero_point_energy_meV_per_atom": 59.6, "vibrational_free_energy_meV_per_atom": {"50 K": 59, "100 K": 58, "200 K": 49, "298 K": 32, "600 K": -59, "1000 K": -235}, "vibrational_entropy_J_per_K_mol_atoms": {"50 K": 1.0, "100 K": 4.6, "200 K": 13.2, "298 K": 20.5, "600 K": 35.9, "1000 K": 48.2}, "isochoric_heat_capacity_J_per_K_mol_atoms": {"50 K": 2.6, "100 K": 8.4, "200 K": 16.4, "298 K": 20.1, "600 K": 23.5, "1000 K": 24.4}, "isochoric_specific_heat_at_298_K_J_per_g_K": 1.01, "mean_on_site_force_constant_N_per_m": {"Li": 49, "V": 561, "F": 138}, "rms_displacement_along_one_axis_at_298_K_Å": {"Li": 0.127, "V": 0.079, "F": 0.109}, "rms_displacement_along_one_axis_at_0_K_Å": {"Li": 0.09, "V": 0.04, "F": 0.063}, "rms_displacement_by_axis_at_298_K_Å": {"Li": {"c": 0.116, "perpendicular to c": 0.132}, "V": {"c": 0.078, "perpendicular to c": 0.08}, "F": {"c": 0.104, "perpendicular to c": 0.111}}}, "ground_state": {"method": "r²SCAN+U", "program": "dft", "energy_above_hull_meV_per_atom": 0, "magnetic_order": "ferromagnetic", "kind_of_order_is_decided_in_this_method": false}, "notes_on_the_results": {"notes": ["The zone's boundary is listed only where a wave doubles the cell. The softest mode there has 63% of its kinetic energy on F and 29% on V, and moves the atoms mostly perpendicular to c.", "The forces are those of its calculated ferromagnetic order at 0 K.", "The remaining notes are on the crystal's structure and ground state.", "The magnetic order is undecided, since the lowest states are too close to rank with confidence."]}, "run_times": {"this_property": ["r²SCAN+U single point (18 atoms, 128 k-points, spin-polarised): 23 s on 4 vCPUs (AMD EPYC).", "r²SCAN+U single point, 59 runs (spin-polarised): from 22 s (18 atoms, 128 k-points) to 4.6 min (72 atoms, 32 k-points) on 16 vCPUs, summing to 1.7 h.", "PBEsol+U single point, 5 runs (18 atoms, spin-polarised): from 7 s (36 k-points, light settings) to 21 s (192 k-points) on 4 vCPUs (AMD EPYC), summing to 55 s.", "PBEsol+U search for the lowest filling of the orbitals, 2 runs (18 atoms, 18 k-points, spin-polarised, light settings): 7 to 73 s each on 4 vCPUs (AMD EPYC).", "PBEsol+U relaxation (18 atoms, 75 k-points, spin-polarised, 5 steps): 15 s on 4 vCPUs (AMD EPYC).", "PBEsol+U single point with band energies (18 atoms, 192 k-points, bands at 58 k-points, spin-polarised): 10 s on 16 vCPUs (AMD EPYC).", "PBEsol+U single point with band energies (18 atoms, 192 k-points, bands at 15 k-points, spin-polarised): 16 s on 4 vCPUs (AMD EPYC).", "PBEsol+U DFPT permittivity and Born charges with their ground state (18 atoms, 72 k-points, further k-points of its own for the field's response, spin-polarised): 35 s on 16 vCPUs (AMD EPYC).", "phonopy, phonon spectrum and thermal properties from given force constants (18 atoms): 3 s on 4 vCPUs (AMD EPYC).", "phonopy, phonon density of states from given force constants (18 atoms): 2 s on 4 vCPUs (AMD EPYC).", "phonopy, phonon dispersion from given force constants (18 atoms): 2 s on 4 vCPUs (Intel Xeon).", "Together these used 28 vCPU-hours."]}}